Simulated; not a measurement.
{"formula": "KNiPaO4", "space_group": "Imma", "property": "magnetic ground state among collinear orders", "method": {"name": "r²SCAN+U (U = 2.4 eV on Ni)", "program": "dft", "known_error": "On oxides and halides with a U in our tests, it told rightly whether a magnet has a net moment or is an antiferromagnet in 158 of 184, missed measured ordered moments by 0.3 μB on average, and gave an order to 10 of 11 that really have none."}, "notes": ["The moments are spins alone, and a site's is that within a sphere whose radius is about 0.4 of its atom's shortest bond.", "A label such as O1 counts that element's sites, in the structure's order.", "The values with spin–orbit coupling rest on a further run, with no atom moved and the spins started along c. All the others leave it out.", "Few compounds of Pa have been made, so a missing competing phase is likelier than usual.", "In our tests on oxides of divalent Mn or Ni, the gap in r²SCAN with a U was mostly too narrow, by up to 1.8 eV.", "With spin–orbit coupling a gap in r²SCAN+U is usually too narrow, so it needn't be nearer the real one than the gap without."], "caution": "Some of these results are doubtful; see the notes after them.", "values": {"magnetic_order": "antiferromagnetic", "kind_of_order_is_decided_in_this_method": true, "net_moment_μB_per_formula_unit": 0.0, "site_moments_μB": {"Ni": [1.69, -1.69], "O1": [0.08, -0.08], "O2": [0.04, -0.04]}, "with_spin_orbit": {"sizes_of_spin_moments_μB": {"Ni": 1.69}}, "without_it_on_the_same_k_points": {"sizes_of_spin_moments_μB": {"Ni": 1.69}}, "list_of_orders": [{"order": "the ground state's order (spins opposed in none of the Ni–Ni pairs at 3.57 Å, all at 5.47 Å and none at 7.30 Å)", "energy_meV_per_magnetic_atom": -0.6}, {"order": "spins opposed in none of the Ni–Ni pairs at 3.57 Å, half at 5.47 Å and all at 7.30 Å", "energy_meV_per_magnetic_atom": -0.3}, {"order": "spins opposed in half of the Ni–Ni pairs at 3.57 Å, half at 5.47 Å and all at 7.30 Å", "energy_meV_per_magnetic_atom": -0.1}, {"order": "spins opposed in half of the Ni–Ni pairs at 3.57 Å, half at 5.47 Å and none at 7.30 Å", "energy_meV_per_magnetic_atom": -0.1}, {"order": "parallel spins", "energy_meV_per_magnetic_atom": 0}, {"order": "spins opposed in all of the Ni–Ni pairs at 3.57 Å, none at 5.47 Å and none at 7.30 Å", "energy_meV_per_magnetic_atom": 0.6}]}, "structure": {"cell": {"a": 7.134, "b": 7.295, "c": 8.149}, "sites": [["K", "4e", 0, 0.25, 0.6023], ["Ni", "4c", 0.25, 0.25, 0.25], ["Pa", "4a", 0, 0, 0], ["O", "8h", 0, 0.0621, 0.25], ["O", "8i", 0.1841, 0.25, 0.0007]], "relaxed_in": "r²SCAN+U (U = 2.4 eV on Ni)", "starting_structure": "a calculated one from the Alexandria database"}, "ground_state": {"method": "r²SCAN+U", "program": "dft", "energy_above_hull_meV_per_atom": 235}, "notes_on_the_results": {"notes": ["By their coarse meshes of k-points, the list's energies can be several meV off.", "Spins are parallel out to 3.57 Å, and opposed in all of the Ni–Ni pairs at 5.47 Å and in all at 6.53 Å. The spins form alternating (001) layers, 4.1 Å apart.", "This is the lowest state found from 14 collinear starts. The list's distances and energies, per Ni, are from rougher runs with fewer k-points, on the structure relaxed from parallel spins. With the full k-points, and relaxed only where that promised a gain, this state lies 0.6 meV per Ni below parallel spins. Relaxing this order promised next to no gain, so its structure is the one to which the parallel start relaxed. The list leaves out further states, from +0.7 up."]}}